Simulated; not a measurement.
{"formula": "Cu2HgSiS4", "space_group": "Pmn2_1", "property": "point defect", "of": {"defect": "Cu vacancy"}, "method": {"name": "r²SCAN supercell at one k-point, searched from several starting structures in PBEsol, corrected for its size, and set against HSE06's band edges", "program": "VASP 6.6.1, with our DFT code for the band edges and the permittivity, and pydefect 0.10.1 for the correction", "known_error": "This sort of defect wasn't checked systematically, but donors' levels deeper than 0.1 eV were 0.4 eV from measured ones on average, and anion vacancies' 0.6 eV; formation energies were 0.5 eV off for Schottky and Frenkel pairs, nearly all in halides, and a like calculation of neutral oxygen vacancies was 0.8 eV off."}, "notes": ["Charges from +1 to −1 were calculated, in a supercell of 64 atoms whose images lie 11.8 Å apart. There, at one mean-value k-point, away from Γ, VASP relaxed six defect structures with PBEsol, and then, with r²SCAN, the best at each charge that the defect held. A relaxation stops, often at its first step in the second functional, once it is predicted to gain under 4 meV more in the first or 8 meV in the second, and that gain is counted. One that runs out of steps may have up to 50 meV left. The size correction (after Kumagai and Oba) uses a static permittivity of 10.2 to 15.0 by axis.", "The remaining notes are on the crystal's structure and ground state.", "r²SCAN puts Cu's and Ag's filled d levels too high, so such a compound's gap is typically 0.6 to 1.1 eV too narrow, and can close."], "values": {"host_band_gap_eV": 1.64, "stable_charges": [0, -1], "transition_levels": [{"charges": "0/-1", "above_valence_band_eV": 0.07, "below_conduction_band_eV": 1.57, "kind": "shallow acceptor"}], "formation_energy_with_fermi_level_at_valence_band_top_eV": {"0": 0.84, "-1": 0.91}, "formation_energy_with_fermi_level_in_mid_gap_eV": 0.09, "growth_for_these_energies": {"favours_the_defect": "most", "chemical_potentials_from_elements_at_0_K_eV": {"Cu": -0.38}, "in_equilibrium_with": ["solid HgS from the Materials Project", "solid SiS₂ from the Materials Project", "solid Cu₃SiS₄ from Alexandria"]}, "opposite_growth": {"chemical_potentials_from_elements_at_0_K_eV": {"Cu": -0.34}, "in_equilibrium_with": ["elemental Hg", "solid Cu₃SiS₄ from Alexandria"], "adds_to_formation_energy_eV": 0.04}}, "structure": {"cell": {"a": 7.609, "b": 6.447, "c": 6.266}, "sites": [["Cu", "4b", 0.2489, 0.1734, 0], ["Hg", "2a", 0, 0.3478, 0.4948], ["Si", "2a", 0, 0.6813, 0.0055], ["S", "2a", 0, 0.3576, 0.0893], ["S", "2a", 0, 0.7116, 0.6647], ["S", "4b", 0.2228, 0.8407, 0.1362]], "relaxed_in": "r²SCAN", "starting_structure": "a calculated one from the Materials Project"}, "ground_state": {"method": "r²SCAN", "program": "our DFT code", "energy_above_hull_meV_per_atom": 0, "magnetic_order": "none"}, "notes_on_the_results": {"notes": ["Aligned by the mean electrostatic potential, HSE06's valence-band top lies 0.72 eV below r²SCAN's, and its conduction-band bottom 0.17 eV above r²SCAN's, whose gap is 0.75 eV with the supercell's settings. These values leave out spin–orbit coupling, which hardly changes the ground state's gap. Unless it is said below, a deep level stays put while those edges move, so its depth changes by that edge's shift.", "The level (0/−1) is shallow: no deeper state of its hole was found by a search that began in PBEsol, and a hydrogen-like model with a calculated band mass of 0.73 free-electron masses binds it by roughly 0.065 eV.", "At a charge of −1, its 4 nearest S (at first 2.30 Å away) move about 0.05 Å inwards.", "With the Fermi level less than 0.73 eV below the conduction-band bottom its energy is below zero, so it would form until it had pushed the Fermi level back."]}, "run_times": {"this_property": ["Our DFT code, r²SCAN single point (16 atoms, 36 k-points): 13 s on 4 vCPUs (AMD EPYC).", "Our DFT code, HSE06 single point with band energies (16 atoms, 54 k-points, bands at 2 k-points): 2.4 min on 16 vCPUs (AMD EPYC).", "Our DFT code, r²SCAN single point with band energies (16 atoms, 64 k-points, bands at 4 k-points): 13 s on 4 vCPUs (AMD EPYC).", "Our DFT code, r²SCAN DFPT Γ-point phonons, permittivity and Born charges with their ground state (16 atoms, 120 k-points, 504-point k-mesh for the density and further k-points of its own for the field's response): 3.1 min on 16 vCPUs (AMD EPYC).", "pydefect, finite-size charge corrections, 5 runs: 2 s each on 4 vCPUs (Intel Xeon), summing to 10 s.", "Its runs, timed or not, include those on the perfect crystal, and any on an element, but not those behind its hull of competing phases."]}}